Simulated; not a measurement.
{"formula": "LiIn5I6", "space_group": "C2/m", "property": "orbital make-up of the electronic states", "method": {"name": "r²SCAN+rVV10, with Löwdin's projections of the states", "program": "our DFT code", "known_error": "In our tests on 61 crystals, our DFT code and VASP agreed within 0.05 eV on a centre and 1 point on a share nine times in ten, but another choice of orbitals often changes a share by 10 to 60% of itself, and typically moves a centre by 0.1 eV, or by 0.3 for an early metal's d and 0.7 for a metal's p."}, "notes": ["Our DFT code projects the states on free atoms' orbitals, made orthogonal by Löwdin's method, and our own script averages over energy, so counts and shares are approximate.", "A shell's centre is the mean energy of the middle 80% of its filled states, over all its element's atoms, and its marks are the means around their 10% and 90% points. Its count includes its share of the bonds, so a formally empty shell has one too.", "Energies are from the valence-band top, and states are counted down to −17 eV. A shell may have gaps between its marks, so its centre is a mean and needn't be a level. Weight in a distant band can pull a mark far out, and the centre too.", "The shares of the highest filled and the lowest empty state are means over any states that are degenerate with them. Those within 0.3 eV can differ, since a flatter band nearby can outweigh that state.", "The rest of the states lies in shells that aren't named, such as most elements' outer s, or in no orbital, as between the atoms. Most metals' empty p shells aren't projected on, so their neighbours' counts and shares take in part of that weight.", "These states are calculated without spin–orbit coupling, which would split I 5p and In 5p.", "The remaining notes are on the crystal's structure and ground state.", "The gap of a halide in r²SCAN+rVV10 is typically 25 to 35% too narrow, by our tests."], "caution": "The crystal's structure or ground state is in some doubt; see the notes after the results.", "structure": {"cell": {"a": 8.608, "b": 12.348, "c": 8.394, "beta": 103.3}, "sites": [["Li", "2a", 0, 0, 0], ["In", "2d", 0, 0.5, 0.5], ["In", "4g", 0, 0.3628, 0], ["In", "4h", 0, 0.2016, 0.5], ["I", "4i", 0.1988, 0, 0.6988], ["I", "8j", 0.2017, 0.1615, 0.2017]], "relaxed_in": "r²SCAN+rVV10", "starting_structure": "a calculated one from the Alexandria database"}, "values": {"filled_shells": {"In 5s": {"electrons_per_atom": 1.8, "centre_eV": -3.39, "lower_mark_eV": -5.4, "upper_mark_eV": -0.6}, "In 5p": {"electrons_per_atom": 1.1, "centre_eV": null, "lower_mark_eV": null, "upper_mark_eV": -1.4}, "I 5p": {"electrons_per_atom": 5.3, "centre_eV": -2.56, "lower_mark_eV": -4.5, "upper_mark_eV": -1.1}}, "shares_within_0.3_eV_of_the_valence_band_top_percent": {"I 5p": 48, "In 5s": 44, "In 5p": 6, "the rest": 2}, "shares_within_0.3_eV_of_the_conduction_band_bottom_percent": {"In 5p": 75, "In 5s": 9, "I 5p": 8, "the rest": 7}, "shares_of_the_highest_filled_state_percent": {"I 5p": 52, "In 5s": 44, "In 5p": 2, "the rest": 1}, "shares_of_the_lowest_empty_state_percent": {"In 5p": 74, "In 5s": 12, "I 5p": 6, "the rest": 9}}, "ground_state": {"method": "r²SCAN+rVV10", "program": "our DFT code", "energy_above_hull_meV_per_atom": 56, "magnetic_order": "none"}, "notes_on_the_results": {"notes": ["Part of In 5p lies far down, among the s bands, which pull its lower mark down to −12.7 eV, and can pull its centre too, which comes out at −4.11 eV, so neither is given as a value.", "The remaining notes are on the crystal's structure and ground state.", "The crystal's relaxation moved far from the starting structure."]}, "run_times": {"this_property": ["Our DFT code, r²SCAN+rVV10 single point with density of states (12 atoms, 48 k-points, 448-point k-mesh for the density of states): 54 s on 16 vCPUs (Intel Xeon)."]}}